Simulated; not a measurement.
{"formula": "LiUO2(AsO4)·4H2O", "space_group": "P4/n", "property": "dielectric response", "method": {"name": "r²SCAN perturbation theory for the field, and r²SCAN+rVV10 finite displacements for the vibrations, at 0 K", "program": "dft", "known_error": "In our tests against measurements, in r²SCAN, electronic permittivities under 5, in transition metals' compounds, were typically 10% off (4 crystals), and static ones under 20 were 4% off (85, mostly measured at room temperature), but no tested crystal was molecular or hydrogen-bonded or had Pa or a heavier actinide."}, "notes": ["Harmonic stretches of bonds to H lie several per cent above the real ones.", "Any group that turns in the real crystal, and would add to the static permittivity, is held here in one orientation.", "The indices and the reflectance, at normal incidence, hold well below the gap and above the vibrations, and the polarisability is by Clausius and Mossotti's relation. A single permittivity is a mean over directions, and the single index and the reflectance follow from the mean electronic permittivity. The principal indices are listed lowest first, and the birefringence is their spread.", "Tensors have x along a and y in the plane of a and b, and a Born tensor is that of the atom at its site's listed position, with a row for each direction of the field. An element's sites are numbered in the structure's order.", "The listed frequencies are harmonic, at Γ and transverse, with each degenerate set given once. Stability away from Γ wasn't calculated.", "The values leave out spin–orbit coupling.", "The remaining notes are on the crystal's structure and ground state.", "Where empty 5f levels set the gap, that in r²SCAN+rVV10 can be far narrower than a hybrid functional's, and we haven't tested it against measurement.", "With spin–orbit coupling a gap in r²SCAN+rVV10 is usually too narrow, so it needn't be nearer the real one than the gap without."], "values": {"static_permittivity": 6.32, "electronic_permittivity": 2.64, "ionic_permittivity": 3.67, "refractive_index": 1.63, "principal_refractive_indices": [1.566, 1.655, 1.655], "birefringence": 0.088, "reflectance_below_the_gap": 0.057, "electronic_polarisability_Å3_per_formula_unit": 18.7, "static_permittivity_tensor": [[7.31, 0, 0], [0, 7.31, 0], [0, 0, 4.34]], "electronic_permittivity_tensor": [[2.74, 0, 0], [0, 2.74, 0], [0, 0, 2.45]], "born_charges_e": [{"site": "Li", "mean": 1.07, "tensor": [[0.97, 0.01, 0], [-0.01, 0.97, 0], [0, 0, 1.27]]}, {"site": "U", "mean": 4.8, "tensor": [[5.15, -0.39, 0], [0.39, 5.15, 0], [0, 0, 4.11]]}, {"site": "H1", "mean": 0.6, "tensor": [[0.83, -0.29, 0], [-0.28, 0.52, -0.06], [0, -0.03, 0.44]]}, {"site": "H2", "mean": 0.57, "tensor": [[0.5, 0.12, 0.36], [0.11, 0.33, 0.19], [0.29, 0.15, 0.87]]}, {"site": "As", "mean": 3.68, "tensor": [[4.22, 0.57, 0], [-0.57, 4.22, 0], [0, 0, 2.59]]}, {"site": "O1", "mean": -1.23, "tensor": [[-0.66, 0.01, 0], [-0.01, -0.66, 0], [0, 0, -2.37]]}, {"site": "O2", "mean": -1.04, "tensor": [[-0.69, 0.03, 0], [-0.03, -0.69, 0], [0, 0, -1.74]]}, {"site": "O3", "mean": -1.11, "tensor": [[-1.18, -0.04, -0.19], [-0.05, -1.0, -0.07], [-0.1, -0.04, -1.14]]}, {"site": "O4", "mean": -1.88, "tensor": [[-3.32, -0.02, 0.54], [0.11, -1.19, 0.24], [0.33, 0.18, -1.14]]}], "infrared_active_frequencies_cm-1": [58, 99, 101, 153, 168, 173, 196, 218, 229, 237, 271, 291, 391, 440, 465, 489, 543, 678, 691, 722, 755, 805, 806, 904, 933, 970, 1680, 1711, 3388, 3423, 3477, 3493], "permittivity_that_each_adds": [0.63, 0.02, 0.08, 0.03, 0.19, 0.13, 0.03, 0.61, 0.01, 0.49, 0.23, 0.01, 0.36, 0.01, 0.05, 0.07, 0.01, 0.01, 0.09, 0.04, 0.08, 0.01, 0.36, 0.01, 0.05, 0.0, 0.01, 0.01, 0.0, 0.03, 0.02, 0.01], "other_optical_frequencies_cm-1": [46, 67, 93, 93, 113, 124, 135, 161, 176, 178, 180, 188, 204, 222, 223, 231, 233, 242, 280, 288, 293, 309, 395, 404, 415, 461, 468, 473, 499, 552, 572, 592, 643, 645, 704, 713, 722, 722, 792, 816, 819, 821, 861, 885, 914, 994, 1676, 1693, 1695, 1703, 3389, 3422, 3437, 3447, 3495, 3511, 3520, 3541], "highest_polar_longitudinal_frequency_cm-1": 3522}, "structure": {"origin_choice": 2, "cell": {"a": 6.993, "c": 9.052}, "sites": [["Li", "2a", 0.25, 0.75, 0], ["U", "2c", 0.25, 0.25, 0.3889], ["H", "8g", 0.0807, 0.1087, 0.8918], ["H", "8g", 0.0717, 0.8376, 0.2229], ["As", "2b", 0.25, 0.75, 0.5], ["O", "2c", 0.25, 0.25, 0.1914], ["O", "2c", 0.25, 0.25, 0.5863], ["O", "8g", 0.0283, 0.8052, 0.1231], ["O", "8g", 0.0713, 0.6824, 0.6134]], "relaxed_in": "r²SCAN+rVV10", "starting_structure": "a measured one, of the deuterated compound, from the Crystallography Open Database"}, "ground_state": {"method": "r²SCAN+rVV10", "program": "dft", "energy_above_hull_meV_per_atom": 0, "magnetic_order": "none"}, "notes_on_the_results": {"notes": ["Of the 3.67 that the ions add to the mean permittivity, 0.63 comes from the vibration at 58 cm⁻¹ (kinetic energy 70% O and 10% Li), 0.61 from that at 218 cm⁻¹ (81% O) and 0.49 from that at 237 cm⁻¹ (86% O). The polar vibrations' mean frequency, weighted by what each adds and taken over inverse squares, is 124 cm⁻¹.", "The lowest optical vibration's kinetic energy is 65% U, 21% O and 14% As, and the highest one's 95% H.", "The structure's symmetry forbids piezoelectricity."]}, "run_times": {"this_property": ["r²SCAN+rVV10 finite-difference Γ-point phonons with their ground state (42 atoms, 36 k-points): 89 min on 16 vCPUs (AMD EPYC).", "r²SCAN DFPT permittivity and Born charges with their ground state (42 atoms, 36 k-points, 144-point k-mesh for the field's response in a reduced basis): 5.1 min on 16 vCPUs (AMD EPYC).", "Together these used 25 vCPU-hours."]}}